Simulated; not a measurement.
{"formula": "ScHfAu2", "space_group": "P4/mmm", "property": "electric field gradients and quadrupole couplings", "method": {"name": "r²SCAN", "program": "dft", "known_error": "These runs use's own PAW data, which differ from the ground state's."}, "notes": ["The gradients are for atoms at rest. Vzz is the tensor's principal value of largest size. A coupling is the size of eQVzz/h, for the isotope's tabulated quadrupole moment Q (Stone, IAEA, INDC(NDS)-0833, 2021).", "Spin–orbit coupling is left out, which can move the gradients at and beside Hf and Au. In our tests it moved some heavy elements' by next to nothing, and Bi's in Bi₂Se₃ by over half."], "caution": "Some of these results are doubtful; see the notes after them.", "structure": {"cell": {"a": 4.819, "c": 3.34}, "sites": [["Sc", "1a", 0, 0, 0], ["Hf", "1c", 0.5, 0.5, 0], ["Au", "2e", 0, 0.5, 0.5]], "relaxed_in": "r²SCAN", "starting_structure": "a calculated one from the Alexandria database"}, "values": {"sites": {"Sc": {"Vzz_1e21_V_per_m2": 1.05, "asymmetry": 0.0, "isotope": "45Sc", "quadrupole_coupling_size_MHz": 5.58, "highest_NQR_line_MHz": 1.2}, "Hf": {"Vzz_1e21_V_per_m2": -6.14, "asymmetry": 0.0, "isotope": "177Hf", "quadrupole_coupling_size_MHz": 500, "highest_NQR_line_MHz": 107}, "Au": {"Vzz_1e21_V_per_m2": -7.61, "asymmetry": 0.97, "isotope": "197Au", "quadrupole_coupling_size_MHz": 101, "highest_NQR_line_MHz": 57.7}}}, "ground_state": {"method": "r²SCAN", "program": "dft", "energy_above_hull_meV_per_atom": 83, "magnetic_order": "none"}, "notes_on_the_results": {"notes": ["By Löwdin's projections in the DFT code, Au's d orbitals hold 9.54 electrons, and dxy + dx²−y² − (dxz + dyz)/2 − dz² is +0.03, with z along the axis of Vzz. These counts move charge from anions to cations, so they compare only between sites with like neighbours, and to about 0.03 electron. A positive imbalance makes Vzz more positive, but uneven p orbitals, which aren't counted, often outweigh it.", "The gradient at Au is less sure than the known error says. Those of linear gold(I) were 11 to 38% too small, and those of square-planar gold(III) up to 1.9 mm/s off, most of all where the measured one is near zero.", "At Sc and Hf, a coarser mesh of k-points may change the gradient by up to a quarter, or by 0.04 × 10²¹ V/m² where it is small.", "Where the asymmetry is near 1, Vzz's sign and axis say little."]}, "run_times": {"this_property": ["r²SCAN single point with electric field gradients (4 atoms, 12,716 k-points): 1.9 min on 4 vCPUs (Intel Xeon).", "r²SCAN single point with electric field gradients on a coarser k-mesh as a check (4 atoms, 4,896 k-points): 68 s on 4 vCPUs (Intel Xeon).", "r²SCAN single point (4 atoms, 2,600 k-points): 26 s on 4 vCPUs (AMD EPYC).", "Together these used 14 vCPU-minutes."]}}